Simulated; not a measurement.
{"formula": "Co3Pt5", "space_group": "P4/mmm", "property": "surface energy and work function", "of": {"face": "(1 0 4)", "termination": "Co3Pt5, with Co3Pt5 at 2.20 Å beneath it as cut"}, "method": {"name": "r²SCAN on a slab", "program": "dft", "known_error": "In our r²SCAN tests on four faces of Fe and Ni, work functions were 0.25 to 1.0 eV too low, and Fe's mean surface energy matched measurement; other magnets' are untested."}, "notes": ["The slab was started in the crystal's magnetic order, and no other was tried at the face.", "The surface stress is rough: in our test on one face of a metal, it went from 0.8 to 1.9 N/m with the mesh and the thickness.", "The moments are sizes, for each element's outermost atoms, however deep those lie. Each is within a sphere whose radius is about 0.4 of its atom's shortest bond, so a change in that bond at the face changes the value by that alone.", "The cut breaks 23.8 Co–Pt (2.62 to 2.66 Å), 17.9 Pt–Pt (2.70 to 2.86 Å) and 6.0 Co–Co (2.70 Å) bonds per nm², for the two new faces together.", "The slab is bare and stoichiometric. A learned potential (PET-OMat) chose its cut and starting positions, from which r²SCAN relaxed it. A reconstruction may have been missed, and no other thickness was tried.", "The values leave out spin–orbit coupling.", "The remaining notes are on the crystal's structure and ground state.", "r²SCAN can give a metal moments that are too large, or that the real one lacks, and can choose the wrong order."], "values": {"surface_energy_J_per_m2": 1.81, "work_function_eV": 5.19, "tensile_surface_stress_averaged_over_directions_N_per_m": 3.0, "outer_atoms_move_out_from_slab_middle_A": {"Pt": 0.0, "Co": -0.1}, "moment_within_spheres_of_topmost_atoms_μB": {"Pt": 0.27, "Co": 2.26}, "their_moment_within_spheres_in_the_crystal_μB": {"Pt": 0.33, "Co": 2.25}}, "structure": {"cell": {"a": 2.704, "c": 15.154}, "sites": [["Co", "1a", 0, 0, 0], ["Co", "2h", 0.5, 0.5, 0.3775], ["Pt", "1b", 0, 0, 0.5], ["Pt", "2g", 0, 0, 0.2593], ["Pt", "2h", 0.5, 0.5, 0.1191]], "relaxed_in": "r²SCAN", "starting_structure": "a calculated one from the Alexandria database", "slab": {"atoms": 40, "thickness_A": 11.0, "surface_cell": {"a": 2.7, "b": 18.62, "gamma": 90.0}}}, "ground_state": {"method": "r²SCAN", "program": "dft", "energy_above_hull_meV_per_atom": 0, "magnetic_order": "ferromagnetic"}, "run_times": {"this_property": ["The learned potential PET-OMat, first guess at the structure, which DFT may not use (8 atoms): 7 s on 4 vCPUs (AMD EPYC).", "The learned potential PET-OMat, screening and relaxations of candidate slabs, 3 runs (at most 96 atoms): from 29 s (1 face) to 2.6 min (15 faces) on 16 vCPUs, summing to 3.6 min.", "r²SCAN relaxation in a fixed cell, 4 runs (spin-polarised, cell with vacuum): from 19 s (8 atoms, 196 k-points, 5 steps) to 2.6 min (40 atoms, 28 k-points, 5 steps) on 16 vCPUs (AMD EPYC), summing to 6.5 min.", "r²SCAN single point, 6 runs (spin-polarised): from 22 s (8 atoms, 2,000 k-points) to 2.8 min (32 atoms, 80 k-points, cell with vacuum) on 16 vCPUs (AMD EPYC), summing to 8.8 min.", "r²SCAN single point (8 atoms, 400 k-points, spin-polarised, cell with vacuum): 57 s on 4 vCPUs (AMD EPYC).", "Together these used 5.1 vCPU-hours.", "These runs were for 4 cuts of its faces together."]}}